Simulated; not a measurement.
{"reaction": "YCp2(NEtMe) → YCp2 + NEtMe", "what": "Loss of NEtMe from bis(cyclopentadienyl)(ethylmethylamido)yttrium as a radical, in the gas", "ligands": {"Cp": "cyclopentadienyl", "NEtMe": "ethylmethylamido"}, "about": "Each species is calculated as one uncharged molecule in vacuum, in its lowest form found, whatever its form in a real solid, liquid or vapour. Molecules are chosen to fill series, and some have never been made.", "series": ["Loss of NEtMe from MCp2(NEtMe) as a radical, in the gas", "Loss of X from YCp2X as a radical, in the gas", "Loss of NEtMe from Y(NEtMe)Z2 as a radical, in the gas"], "method": {"program": "The DFT code, in Gaussian basis sets, with all electrons and scalar relativity (X2C).", "structures": "Shapes, conformers and spins were searched with the learned potential OrbMol-v2. The lowest few of each spin were then relaxed in PBE0-D3(BJ), which also gave the harmonic vibrations. That used x2c-TZVPPall on C and H, and the energies' basis on other atoms.", "energies": "Single points on those structures, each with a search for lower electronic states, in x2c-TZVPPall (quadruple zeta from K on) with added diffuse functions, and with no counterpoise correction. Open shells are unrestricted, and so is a singlet where that lowers it. Each species has the spin that is lowest in ωB97M-V, which is the main method. ωB97M(2) is a double hybrid. Its second-order term can fail badly for a partly filled d shell, above all in the first row.", "CCSD(T)": "On restricted Hartree–Fock orbitals, in x2c-TZVPPall, plus MP2's change on going to x2c-QZVPPall with added diffuse functions. Hf to Hg instead have cc-pwCVTZ-PP and cc-pwCVQZ-PP, with core potentials. The valence is correlated, with any shells just under it, and the rest is frozen. It isn't extrapolated to a complete basis.", "thermal_terms": "An ideal gas at 1 bar, of rigid rotors with PBE0-D3(BJ)'s unscaled harmonic vibrations. The entropy of modes under about 100 cm⁻¹ is damped by Grimme's formula. Only one conformer counts, so entropies and free energies of floppy molecules are rough. All the methods share these terms, and the spin–orbit shift.", "charges_and_bond_orders": "Intrinsic charges and spin populations come from the DFT code's own form of intrinsic atomic orbitals, and bond orders are Wiberg–Mayer indices in similar orbitals.", "spin_orbit_coupling": "Its shift is that of self-consistent two-component PBE0, in a triple-zeta basis with spin–orbit core potentials on heavy atoms. A light degenerate radical has its first-order lowering instead, and a free F, Cl or Br atom has its hydride's shift plus that lowering (an atom's from the DFT code's built-in PBE atom)."}, "check_against_measurements": "This reaction counts as unchecked, as the check had too few cases like it. On 30 measured transition metals' bond enthalpies (nearly all to F, Cl or methyl, and none of them to Zr or Hf), ωB97M-V is off by a mean of 18 kJ/mol (4.8%), and passes the marks that were set beforehand.", "check_of_the_search": "Of 139 random reactions that were searched again, with 2.5 times the effort and other random starts, 0 of 263 species and 2 of 32 saddles came out over 4 kJ/mol lower. The largest fall in a barrier was 41 kJ/mol (13%). The reaction enthalpies moved by a mean of 0.1 kJ/mol (0.04%). That leaves out 1 whose repeat hadn't ended.", "doubts": ["Some of these results are doubtful; see the notes after them."], "products_less_reactants": {"enthalpy_at_298_K_kJ_per_mol": {"ωB97M-V": 355.7, "PBE0-D3(BJ)": 333.9, "r²SCAN-D4": 328.1, "ωB97M(2)": 350.6, "CCSD(T)": 360.5}, "agreement": "The 5 values agree on its sign. They span 32 kJ/mol, or 9% of ωB97M-V's.", "its_parts_kJ_per_mol": {"ωB97M-V electronic energy": 365.7, "spin–orbit shift": 0.0, "PBE0-D3(BJ) zero-point energy": -11.2, "heating to 298 K": 1.2}, "PBE0-D3(BJ)_entropy_at_298_K_J_per_mol_K": 205, "ωB97M-V_Gibbs_energy_at_1_bar_kJ_per_mol": {"298 K": 295, "500 K": 252, "700 K": 211}, "D3(BJ)_dispersion's_part_of_PBE0's_value_kJ_per_mol": 23.2}, "the_broken_bond_in_PBE0-D3(BJ)": {"ligand": "NEtMe", "distances_Å": {"Y–N": 2.18}, "bond_order": 0.9, "relaxed_force_constant_N_per_m": 210, "ligand's_intrinsic_charge_e": -0.39, "ligand's_Bader_charge_e": -0.68, "electronic_energy_to_part_the_unrelaxed_fragments_kJ_per_mol": 356, "their_relaxation_afterwards_kJ_per_mol": {"the rest": -3, "the ligand": -10}}, "ceilings_on_the_rate": {"method": "A rough ceiling, as no path was searched: the equilibrium constant, times the rate at which the two products would rejoin if every collision of hard spheres 5 Å across did so, and at most kT/h. A barrier to rejoining, a change of spin or the need to line up makes the real rate lower, perhaps by powers of ten. It's the forward rate alone, in the high-pressure limit, so a small molecule at a reactor's pressure can be far slower, and a surface far faster. The rates aren't checked against measurements, and an error of 10 kJ/mol changes one 8-fold at 300 °C. The methods share their entropies, whose error can be tenfold too, and isn't in the spread.", "200 °C": {"log10_of_the_rate_per_s": {"ωB97M-V": -18.7, "PBE0-D3(BJ)": -16.3, "r²SCAN-D4": -15.7, "ωB97M(2)": -18.2, "CCSD(T)": -19.2}, "spread_across_methods_in_powers_of_ten": 3.6, "in_ωB97M-V": {"set_by": "the products' parting", "ΔH_kJ_per_mol": 354, "log10_of_the_prefactor_of_exp(−ΔH/RT)_per_s": 20.3}}, "300 °C": {"log10_of_the_rate_per_s": {"ωB97M-V": -11.9, "PBE0-D3(BJ)": -9.9, "r²SCAN-D4": -9.4, "ωB97M(2)": -11.4, "CCSD(T)": -12.3}, "spread_across_methods_in_powers_of_ten": 2.9, "in_ωB97M-V": {"set_by": "the products' parting", "ΔH_kJ_per_mol": 353, "log10_of_the_prefactor_of_exp(−ΔH/RT)_per_s": 20.2}}, "400 °C": {"log10_of_the_rate_per_s": {"ωB97M-V": -7.1, "PBE0-D3(BJ)": -5.4, "r²SCAN-D4": -5.0, "ωB97M(2)": -6.7, "CCSD(T)": -7.5}, "spread_across_methods_in_powers_of_ten": 2.5, "in_ωB97M-V": {"set_by": "the products' parting", "ΔH_kJ_per_mol": 351, "log10_of_the_prefactor_of_exp(−ΔH/RT)_per_s": 20.2}}}, "species": [{"species": "YCp2(NEtMe)", "name": "bis(cyclopentadienyl)(ethylmethylamido)yttrium", "formula": "C13H18NY", "spin": "singlet", "starts_relaxed": {"by the learned potential": 32, "by DFT, until clearly higher": 2}, "in_PBE0-D3(BJ)": {"bonds_to_the_centre": [{"ligand": "Cp", "count": 2, "binds": "by 5 of its 5 possible donor atoms", "distances_Å": {"Y–C": [2.635, 2.638, 2.648, 2.649, 2.652]}, "sum_of_those_bonds'_orders": 0.99, "ligand's_intrinsic_charge_e": -0.43}, {"ligand": "NEtMe", "count": 1, "distances_Å": {"Y–N": 2.18}, "bond_order": 0.9, "relaxed_force_constant_N_per_m": 210, "ligand's_intrinsic_charge_e": -0.39}], "angles_degrees": {"Cp–Y–Cp": [131], "Cp–Y–N": [114, 115]}, "centre's_charge_e": {"intrinsic": 1.26, "Bader": 1.99}, "dipole_moment_D": 0.64, "highest_filled_level_eV": -5.48, "orbital_gap_eV": 4.28, "zero_point_energy_kJ_per_mol": 727.9, "entropy_at_298_K_J_per_mol_K": 535, "strongest_harmonic_infrared_bands_[cm⁻¹,km/mol]": [[792, 336], [801, 95], [1016, 95], [1040, 72], [2948, 253]], "atoms_Å": "Y 0.000 0.000 0.000; C -2.196 -1.242 0.804; C -2.638 -0.231 -0.076; C -2.377 1.013 0.528; C -1.777 0.773 1.785; C -1.677 -0.622 1.958; H -2.274 -2.307 0.636; H -3.096 -0.387 -1.041; H -2.612 1.983 0.112; H -1.478 1.524 2.502; H -1.269 -1.128 2.820; C 2.612 0.387 0.065; C 2.435 -1.009 0.016; C 1.846 -1.418 1.235; C 1.674 -0.275 2.039; C 2.132 0.842 1.313; H 3.036 1.004 -0.712; H 2.713 -1.657 -0.802; H 1.606 -2.434 1.515; H 1.254 -0.256 3.034; H 2.147 1.864 1.664; C -1.827 -0.040 -3.792; C -1.134 0.957 -2.870; N 0.000 0.427 -2.138; C 1.113 0.234 -3.042; H -2.688 0.419 -4.285; H -2.178 -0.905 -3.224; H -1.158 -0.405 -4.573; H -0.815 1.825 -3.472; H -1.874 1.344 -2.165; H 2.000 -0.113 -2.511; H 0.908 -0.508 -3.826; H 1.383 1.170 -3.558"}}, {"species": "YCp2", "name": "bis(cyclopentadienyl)yttrium", "formula": "C10H10Y", "spin": "doublet", "⟨S²⟩_in_ωB97M-V": 0.751, "starts_relaxed": {"by the learned potential": 32, "by DFT, until clearly higher": 3}, "in_PBE0-D3(BJ)": {"bonds_to_the_centre": [{"ligand": "Cp", "count": 2, "binds": "by 5 of its 5 possible donor atoms", "distances_Å": {"Y–C": [2.611, 2.612, 2.614, 2.622, 2.627]}, "sum_of_those_bonds'_orders": 1.11, "ligand's_intrinsic_charge_e": -0.4}], "angles_degrees": {"Cp–Y–Cp": [136]}, "centre's_charge_e": {"intrinsic": 0.79, "Bader": 1.38}, "centre's_intrinsic_spin_population": 0.97, "dipole_moment_D": 0.14, "highest_filled_level_eV": -3.43, "orbital_gap_eV": 1.95, "zero_point_energy_kJ_per_mol": 439.0, "entropy_at_298_K_J_per_mol_K": 425, "strongest_harmonic_infrared_bands_[cm⁻¹,km/mol]": [[788, 168], [795, 180], [851, 52], [1038, 49], [3229, 101]], "atoms_Å": "Y 0.000 0.000 0.000; C 0.299 0.209 -2.585; C 0.656 -1.117 -2.268; C 1.850 -1.074 -1.516; C 2.226 0.276 -1.367; C 1.263 1.071 -2.023; H -0.562 0.514 -3.163; H 0.127 -2.008 -2.573; H 2.388 -1.929 -1.133; H 3.102 0.641 -0.851; H 1.276 2.148 -2.100; C -2.515 0.608 -0.362; C -2.476 -0.087 0.864; C -1.775 0.711 1.792; C -1.385 1.902 1.142; C -1.846 1.837 -0.189; H -2.990 0.266 -1.269; H -2.919 -1.052 1.060; H -1.582 0.462 2.825; H -0.852 2.728 1.589; H -1.716 2.599 -0.943"}}, {"species": "NEtMe", "name": "ethylmethylaminyl radical", "formula": "C3H8N", "smiles": "CC[N]C", "spin": "doublet", "⟨S²⟩_in_ωB97M-V": 0.754}], "notes_on_the_results": {"doubts": ["The DFT code warned of YCp2 in CCSD(T) (large singles), so that method's value is less sure."]}, "run_times": ["search over shapes, conformers and spins, with the learned potential OrbMol-v2, 3 runs (12 to 33 atoms): 22 to 303 s each on 4 vCPUs (AMD EPYC, Intel Xeon).", "PBE0-D3(BJ) relaxations and vibrations, in the DFT code (33 atoms): 602 s on 16 vCPUs (AMD EPYC).", "single points in four functionals, with PBE0's charges and bond orders, in the DFT code (33 atoms): 297 s on 16 vCPUs (AMD EPYC).", "PBE0-D3(BJ) relaxations and vibrations, in the DFT code (21 atoms): 814 s on 8 vCPUs (AMD EPYC).", "single points in four functionals, with PBE0's charges and bond orders, in the DFT code (21 atoms): 491 s on 8 vCPUs (AMD EPYC).", "PBE0-D3(BJ) relaxations and vibrations, in the DFT code (12 atoms): 32 s on 4 vCPUs (AMD EPYC).", "single points in four functionals, with PBE0's charges and bond orders, in the DFT code (12 atoms): 47 s on 4 vCPUs (AMD EPYC).", "PBE0 single points without and with spin–orbit coupling, in the DFT code (33 atoms): 40 s on 16 vCPUs (AMD EPYC).", "CCSD(T) in a triple-zeta basis, and MP2 in a quadruple-zeta one, in the DFT code, 2 runs (21 to 33 atoms): 75 to 146 s each on one H200.", "PBE0 single points without and with spin–orbit coupling, in the DFT code (21 atoms): 301 s on 8 vCPUs (AMD EPYC).", "PBE0 single points without and with spin–orbit coupling, in the DFT code (12 atoms): 33 s on 4 vCPUs (AMD EPYC).", "CCSD(T) in a triple-zeta basis, and MP2 in a quadruple-zeta one, in the DFT code (12 atoms): 94 s on 8 vCPUs (AMD EPYC).", "PBE0-D3(BJ) single points of the two unrelaxed fragments, in the DFT code (21 atoms): 34 s on 8 vCPUs (AMD EPYC)."]}